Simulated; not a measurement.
{"formula": "ZnVO(PO4)", "space_group": "C2/c", "property": "dielectric response", "method": {"name": "r²SCAN+U (U = 1 eV on V) finite displacements for the vibrations and the Born charges, by forces and Berry phases, and HSE06 perturbation theory for the electronic permittivity, at 0 K, in its magnetic order", "program": "dft", "known_error": "In our tests of this method on magnetic insulators in which HSE06 gave a value, most of them with a U, the electronic permittivity was typically 5% from the measured one (12 crystals, whose mean errors reached 10%), and the static one typically 7% (15, many measured at room temperature, whose mean errors reached 21%)."}, "notes": ["Perturbation theory here doesn't take r²SCAN with spin, so the electronic permittivity is HSE06's, on the same structure.", "The indices and the reflectance, at normal incidence, hold well below the gap and above the vibrations, and the polarisability is by Clausius and Mossotti's relation. A single permittivity is a mean over directions, and the single index and the reflectance follow from the mean electronic permittivity. The principal indices are listed lowest first, and the birefringence is their spread.", "Tensors have x along a and y in the plane of a and b, and a Born tensor is that of the atom at its site's listed position, with a row for each direction of the field. An element's sites are numbered in the structure's order.", "The listed frequencies are harmonic, at Γ and transverse, with each degenerate set given once. Stability away from Γ wasn't calculated.", "The remaining notes are on the crystal's structure and ground state.", "In our tests on oxides, the gap in r²SCAN with a U missed measured ones by 0.5 eV on average, and was about as often too wide as too narrow.", "r²SCAN+U can choose the wrong magnetic order, or give one to a crystal that really has none."], "caution": "Some of these results are doubtful; see the notes after them.", "values": {"static_permittivity": null, "electronic_permittivity": 3.39, "ionic_permittivity": null, "refractive_index": 1.84, "principal_refractive_indices": [1.754, 1.833, 1.934], "birefringence": 0.18, "reflectance_below_the_gap": 0.088, "electronic_polarisability_Å3_per_formula_unit": 9.73, "static_permittivity_tensor": null, "electronic_permittivity_tensor": [[3.22, 0, -0.28], [0, 3.36, 0], [-0.28, 0, 3.59]], "born_charges_e": [{"site": "Zn", "mean": 2.2, "tensor": [[1.83, 0, -0.19], [0, 2.58, 0], [-0.21, 0, 2.18]]}, {"site": "V", "mean": 3.88, "tensor": [[4.05, -0.31, -0.59], [-0.02, 2.8, 0.65], [-0.45, 1.05, 4.79]]}, {"site": "P", "mean": 3.83, "tensor": [[3.64, 0, -0.1], [0, 4.22, 0], [-0.23, 0, 3.62]]}, {"site": "O1", "mean": -2.29, "tensor": [[-1.83, 0, 1.23], [0, -1.51, 0], [1.22, 0, -3.53]]}, {"site": "O2", "mean": -1.84, "tensor": [[-1.41, 0.36, 0.59], [0.4, -2.08, -0.71], [0.58, -0.61, -2.03]]}, {"site": "O3", "mean": -1.97, "tensor": [[-2.43, -0.4, -0.76], [-0.41, -1.96, -0.27], [-0.74, -0.31, -1.51]]}], "infrared_active_frequencies_cm-1": [32, 89, 144, 183, 227, 240, 249, 270, 302, 320, 347, 369, 387, 444, 524, 526, 567, 596, 658, 664, 919, 968, 1043, 1060], "permittivity_that_each_adds": null, "other_optical_frequencies_cm-1": [10, 57, 135, 138, 167, 211, 214, 305, 335, 349, 358, 478, 547, 574, 633, 666, 701, 945, 978, 1035, 1089], "highest_polar_longitudinal_frequency_cm-1": 1150}, "structure": {"cell": {"a": 7.268, "b": 8.1, "c": 7.074, "beta": 118.06}, "sites": [["Zn", "4e", 0, 0.3139, 0.25], ["V", "4a", 0, 0, 0], ["P", "4e", 0, 0.6428, 0.25], ["O", "4e", 0, 0.0865, 0.25], ["O", "8f", 0.0209, 0.2521, 0.5819], ["O", "8f", 0.1831, 0.4841, 0.8541]], "relaxed_in": "r²SCAN+U (U = 1 eV on V)", "starting_structure": "a calculated one from the Materials Project"}, "ground_state": {"method": "r²SCAN+U", "program": "dft", "energy_above_hull_meV_per_atom": 24, "magnetic_order": "antiferromagnetic"}, "notes_on_the_results": {"notes": ["The static permittivity is too unsure to count as a result. It rests on a polar vibration so soft, at 32 cm⁻¹, that a small error in the forces would change it by more than a fifth. As calculated, the static permittivity would be 6.16 along b, and from 12.6 to 80.9 in the plane of a and c, with a mean of 33.2. The polar vibrations' mean frequency, weighted by what each adds and taken over inverse squares, is only roughly 36 cm⁻¹.", "The lowest optical vibration's kinetic energy is 77% Zn and 20% O, and the highest one's 60% O and 40% P.", "The lowest vibration at Γ, at 10 cm⁻¹, is too near zero to tell whether the crystal would distort.", "Where the gap without exact exchange is narrow or closed, as it is here, HSE06's electronic permittivity can be far off.", "The structure's symmetry forbids piezoelectricity.", "For comparison, the crystal was relaxed again and calculated wholly in PBEsol, with a U of 2.4 eV on V. Its volume there is 0.1% smaller. Its gap on the k-mesh is then 1.27 eV. That gives a mean electronic permittivity of 3.98 and no firm static one, with the lowest vibration at 7 cm⁻¹. That relaxation, and any run in PBEsol with phonons or Berry phases, count in this record's times, but not in its values."]}, "run_times": {"this_property": ["r²SCAN+U finite-difference Γ-point phonons with their ground state, 2 runs (32 atoms, spin-polarised): 15 min (60 k-points) and 72 min (240 k-points) on 16 vCPUs (Intel Xeon).", "r²SCAN+U single point with Berry-phase polarisation, 25 runs (32 atoms, 150 k-points, spin-polarised): 32 s to 5.9 min each on 16 vCPUs (Intel Xeon), summing to 65 min.", "HSE06 single point (32 atoms, 3×3×3 k-mesh, spin-polarised): 8.2 min on 16 vCPUs (Intel Xeon).", "HSE06 DFPT permittivity and Born charges with their ground state (32 atoms, 3×3×3 k-mesh, further k-points of its own for the field's response, spin-polarised): 14 min on 32 vCPUs (Intel Xeon).", "PBEsol+U single point, 2 runs (32 atoms, 36 k-points, spin-polarised): 14 to 28 s each on 4 vCPUs (AMD EPYC).", "PBEsol+U single point (32 atoms, 120 k-points, spin-polarised): 36 s on 16 vCPUs (AMD EPYC).", "PBEsol+U search for the lowest filling of the orbitals (32 atoms, 8 k-points, spin-polarised, light settings): 97 s on 4 vCPUs (AMD EPYC).", "PBEsol+U relaxation (32 atoms, 36 k-points, spin-polarised, 6 steps): 24 s on 16 vCPUs (AMD EPYC).", "PBEsol+U single point with band energies, 2 runs (32 atoms, 120 k-points, spin-polarised): 35 s (bands at 32 k-points) and 43 s (bands at 76 k-points) on 16 vCPUs (AMD EPYC).", "PBEsol+U DFPT Γ-point phonons, permittivity and Born charges with their ground state (32 atoms, 60 k-points, further k-points of its own for the field's response, spin-polarised): 8.5 min on 16 vCPUs (Intel Xeon).", "Together these used 53 vCPU-hours."]}}